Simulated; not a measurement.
{"title": "On bare NiO(100), one Ni atom takes 2 Me₂amd", "sort": "removal by an acid", "process": "A model of a step in thermal atomic layer etching. Materials and reagents are varied systematically, so this pair needn't be a known or workable etch.", "surface": "bare NiO(100). The reacting atom is one of the top Ni atoms, chosen for its low coordination. It starts with 5 O as neighbours.", "notation": "Each energy is that of its equation's right side less the left, so it's negative where energy is released. What isn't in square brackets is a gas. Me₂amd is N,N'-dimethylacetamidinate.", "series": [{"series": "On oxides, a metal atom takes 2 Me₂amd", "what_changes": "the surface", "here": "bare NiO(100)"}, {"series": "On the (100) face of a rock-salt oxide, a metal atom takes 2 Me₂amd", "what_changes": "the compound", "here": "NiO"}, {"series": "On bare NiO(100), one Ni atom takes 2 of an anionic ligand", "what_changes": "the ligand", "here": "Me₂amd"}, {"series": "On bare NiO(100), one Ni atom takes one Me₂amd after another", "what_changes": "their number", "here": 2}, {"series": "On oxides, a metal atom takes as many Me₂amd as its valence", "what_changes": "the surface", "here": "bare NiO(100)"}], "method": {"slab": "The slab was cut from the crystal, at r²SCAN+rVV10's lattice, as a stoichiometric and nonpolar one whose ending the learned potential PET-MAD chose. Both its sides were relaxed in r²SCAN+rVV10 before its lowest atoms were held. Its ions start in high spin, in an antiferromagnetic order. The searches for lower electronic states keep that order, and no Hubbard U is used. For this record DFT relaxed all but the 64 held atoms of the slab's 160 (Ni₈₀O₈₀), in a periodic cell of 11.75 by 12.08 Å at 76° (1.38 nm²) that is 27.5 Å high.", "dft": "Plane-wave PAW DFT in our DFT code, with a cutoff of 570 eV (around which the plane waves fade out), the Γ point alone, Gaussian smearing of 0.02 eV and a dipole correction. Each gas is one molecule in a box, at the same cutoff. Structures were converged on r²SCAN+rVV10's own forces, to 0.03 eV/Å unless a doubt says otherwise, by our optimiser, in which a learned potential only chooses the next point. Each energy is then a single point with a search for lower electronic states, magnetic ones included. The values in HSE06-D3(BJ), rev-vdW-DF2, RPBE and ωB97M-V are such single points on r²SCAN+rVV10's structures, and not those methods' own minima or saddles. RPBE has no dispersion term, so can put a state that dispersion binds, as it does a large adsorbed molecule, far too high.", "search": "Each changed surface was searched with the potential PET-MAD-S 1.6, learned from r²SCAN without spin, with D3(BJ) added, in 480 to 672 relaxations from random starts, short hot dynamics, ligands placed anew, hops of anions and hops of protons. That potential was shown Mg in place of Ni, and Zn for the reacting atom, and in a second search Ni itself there, for low spin. The lowest forms were then annealed and ranked again by a second learned potential, for further starts. Only forms in which every ligand is whole and bonded to the reacting atom, and no other metal atom has moved by over 1.6 Å, were counted. Those counts include a deeper search, from new starts and with more moves of anions, for the surface with 1 Me₂amd on its Ni atom and 1 H on its O atoms, the surface with 2 Me₂amd on its Ni atom and 2 H on its O atoms and the surface without its Ni atom and with 2 H in its place. The vacancy was also searched without the limit on moves, which gained 0.1 eV at most. Molecules' shapes and spins were searched with the learned potential OrbMol-v2. DFT relaxed the lowest one or few of each, and its own lowest is given. A lower form may exist.", "crystal": "The bulk crystal is NiO in the space group Fm-3m, relaxed in r²SCAN+rVV10, with a 8×8×8 mesh of k-points. It starts as an antiferromagnet, and its largest moment in μB ends at 1.7 in HSE06-D3(BJ), 1.4 in RPBE, 1.3 in rev-vdW-DF2, 1.6 in r²SCAN+rVV10 and 1.7 in ωB97M-V."}, "known_errors": ["This sort missed our check against whether acetylacetone etches oxide powders continuously, a little or not at all, which tests only an order. Over 9 cases, the energy of an atom's whole removal from one flat face in r²SCAN+rVV10 put 7 of 20 like pairs (35%) in the measured order, where the mark was 75% and chance gives 50%. So these energies alone don't tell which oxides an acid etches. No other acid was tested. Split afterwards, 4 of 6 pairs of one valence were right, but only 3 of the other 14. The likely reason is that these energies lack the entropy of the gas that is used up, and so favour a metal that takes more ligands.", "A search with twice the effort and another seed led DFT to a form of one of the changed surfaces over 0.1 eV lower in 11 of 46 repeated cases (by up to 1.33 eV). Those repeats were made without any deeper search. On halides, slabs with 1.5 to 2.1 times the atoms changed 12 cases' energies by 0.076 eV on average (2.1% of their mean size), and by at most 0.22. VASP, on the same structures and where it found the same total moments, changed 26 cases' energies by 0.035 eV on average (1.3% of their mean size), and by at most 0.18. A finer k-mesh changed 24 cases' energies by 0.007 eV on average (0.2% of their mean size), and by at most 0.08.", "With two or more ligands on the atom, one search alone can miss a far lower form. ", "Molecules and crystals passed our check of the changes between like cases, against measured or tabulated enthalpies, which include the vibrations that these energies lack. r²SCAN+rVV10's mean errors, with their shares of the enthalpies' mean size, were 0.17 eV (5%) for 19 sublimations of halides, 0.10 eV (9%) for 13 gaseous dimers and adducts, 0.31 eV (33%) for 9 gas reactions that each exchange two to four F for Cl (half of it from InF₃ alone) and 0.33 eV (35%) for 4 reactions that form gaseous acetylacetonates. In the first two groups its values mostly lie above the enthalpies. On r²SCAN+rVV10's structures the four shares were 4, 8, 50 and 52% in HSE06-D3(BJ); 11, 10, 39 and 46% in rev-vdW-DF2; 43, 42, 41 and 53% in RPBE; 4, 5, 35 and 24% in ωB97M-V.", "Energies are electronic ones, extrapolated to no smearing, with no zero-point, thermal or entropy terms and no spin–orbit coupling. They hold for this slab and coverage, and the slab's size wasn't varied for this case.", "These are differences between minima. No barrier was calculated, nor any decomposition of the ligands, and each gas is the one written molecule, though some would condense or form larger ones."], "doubts": ["Some of these results are doubtful; see the notes after them."], "values": [{"quantity": "energy to take up the last ligand from its acid", "definition": "[the surface with 1 Me₂amd on its Ni atom and 1 H on its O atoms] + H(Me₂amd) → [the surface with 2 Me₂amd on its Ni atom and 2 H on its O atoms]", "eV": {"r²SCAN+rVV10": -1.11, "HSE06-D3(BJ)": -0.8, "rev-vdW-DF2": -1.27, "RPBE": 0.36, "ωB97M-V": -0.72}, "agreement": "The 4 methods with dispersion agree on the sign, and span 0.55 eV, or 50% of r²SCAN+rVV10's value. RPBE, without dispersion, has the opposite sign to r²SCAN+rVV10."}, {"quantity": "energy for the atom to leave with its ligands", "definition": "[the surface with 2 Me₂amd on its Ni atom and 2 H on its O atoms] → [the surface without its Ni atom and with 2 H in its place] + Ni(Me₂amd)₂", "eV": {"r²SCAN+rVV10": 3.49, "HSE06-D3(BJ)": 3.36, "rev-vdW-DF2": 2.58, "RPBE": -0.11, "ωB97M-V": 3.3}, "agreement": "The 4 methods with dispersion agree on the sign, and span 0.91 eV, or 26% of r²SCAN+rVV10's value. RPBE, without dispersion, has the opposite sign to r²SCAN+rVV10."}, {"quantity": "energy of the whole removal from this site", "definition": "[the starting surface] + 2 H(Me₂amd) → [the surface without its Ni atom and with 2 H in its place] + Ni(Me₂amd)₂", "eV": {"r²SCAN+rVV10": 1.0, "HSE06-D3(BJ)": 1.3, "rev-vdW-DF2": 0.1, "RPBE": 0.44, "ωB97M-V": 1.36}, "agreement": "The 4 methods with dispersion agree on the sign, and span 1.26 eV, or 126% of r²SCAN+rVV10's value. RPBE, without dispersion, has the same sign as r²SCAN+rVV10."}, {"quantity": "energy of the whole removal from the bulk crystal", "definition": "[one Ni atom's share of the bulk crystal] + 2 H(Me₂amd) → Ni(Me₂amd)₂ + H₂O", "eV": {"r²SCAN+rVV10": 1.42, "HSE06-D3(BJ)": 1.5, "rev-vdW-DF2": 0.43, "RPBE": 0.14, "ωB97M-V": 1.61}, "agreement": "The 4 methods with dispersion agree on the sign, and span 1.18 eV, or 83% of r²SCAN+rVV10's value. RPBE, without dispersion, has the same sign as r²SCAN+rVV10."}], "notes": ["With 2 Me₂amd, a form with a ligand on a neighbouring atom may lie lower.", "HSE06-D3(BJ)'s values are less sure, since the program warned of the starting surface, the surface with 1 Me₂amd on its Ni atom and 1 H on its O atoms, the surface with 2 Me₂amd on its Ni atom and 2 H on its O atoms and the surface without its Ni atom and with 2 H in its place (dispersion reference change).", "D3's coefficients for Ni switch near these structures, by a step of about 0.07 eV for each such atom, so HSE06-D3(BJ)'s values, and any that build on them, are less sure."], "states": {"about": "All of these are r²SCAN+rVV10's, unless a key names another method. An atom's number is its place in the cell, and a bonded neighbour is any atom within about 1.3 times the sum of the covalent radii. Atoms' moments are Hirshfeld's. A slab's gap and edges are those of the whole thin slab at its k-points, surface states and underside included, so they aren't the material's own. Where a molecule has no bound empty level, its LUMO is a state of its box. The dipole is the whole cell's, and is positive where its positive end is on top. Numbers differ from state to state. Positions are those of the reacting atom, its ligands and their bonded neighbours, or of the atoms around a vacancy, with the vacuum along +z.", "each": [{"state": "the starting surface", "formula": "Ni₈₀O₈₀", "bonded_neighbours_Å": {"Ni76": "O123 2.05, O131 2.07, O142 2.07, O139 2.08, O138 2.08"}, "bonds_that_tie_it_to_the_surface_Å": {"Ni76": [2.05, 2.07, 2.07, 2.08, 2.08]}, "bader_charges_e": {"Ni76": 1.24}, "moments_muB": {"cell": 0.0, "Ni76": -1.6, "sizes on the other Ni": "1.55 to 1.60"}, "gap_eV": {"r²SCAN+rVV10": 1.92, "HSE06-D3(BJ)": 3.71}, "band_edges_from_the_vacuum_eV": {"r²SCAN+rVV10": {"highest_filled": -4.81, "lowest_empty": -2.89}, "HSE06-D3(BJ)": {"highest_filled": -5.58, "lowest_empty": -1.87}}, "dipole_e_Å": 0.0, "positions_Å": "Ni76 4.41 7.27 14.25; O123 4.41 7.30 12.20; O131 2.94 5.81 14.26; O138 2.94 8.74 14.26; O139 5.88 8.74 14.26; O142 5.88 5.81 14.26"}, {"state": "the surface with 1 Me₂amd on its Ni atom and 1 H on its O atoms", "formula": "Ni₈₀C₄H₁₀N₂O₈₀", "other_starts_relaxed_by_dft_lie_higher_by_eV": [0.0, 0.0, 0.2, 0.22, 1.24, 1.25], "bonded_neighbours_Å": {"Ni76": "N161 2.04, O142 2.05, O139 2.08, O123 2.14, O131 2.17", "H176": "O138 0.99"}, "bonds_that_tie_it_to_the_surface_Å": {"Ni76": [2.05, 2.08, 2.14, 2.17]}, "ligands'_bonds_to_metal_atoms_Å": ["Me₂amd: N161–Ni76 2.04, N165–Ni71 1.99"], "rise_from_its_starting_place_Å": 0.13, "bader_charges_e": {"Ni76": 1.24, "N161": -1.25, "N165": -1.26, "sum over the ligands": -0.58}, "moments_muB": {"cell": 0.0, "Ni76": -1.58, "sizes on the other Ni": "1.55 to 1.60"}, "gap_eV": {"r²SCAN+rVV10": 1.84, "HSE06-D3(BJ)": 3.48}, "dipole_e_Å": 0.3}, {"state": "the surface with 2 Me₂amd on its Ni atom and 2 H on its O atoms", "formula": "Ni₈₀C₈H₂₀N₄O₈₀", "other_starts_relaxed_by_dft_lie_higher_by_eV": [0.11, 0.11, 0.14, 0.25, 0.45, 0.51, 0.6], "bonded_neighbours_Å": {"Ni76": "O139 1.92, O142 1.99, N161 1.96, N178 2.06", "H176": "O131 0.98", "H177": "O138 0.97"}, "bonds_that_tie_it_to_the_surface_Å": {"Ni76": [1.92, 1.99]}, "ligands'_bonds_to_metal_atoms_Å": ["Me₂amd: N161–Ni76 1.96, N165–Ni54 2.03", "Me₂amd: N178–Ni76 2.06, N178–Ni78 2.10, N182–Ni72 2.01"], "rise_from_its_starting_place_Å": 1.09, "bader_charges_e": {"Ni76": 1.11, "N161": -1.25, "N165": -1.25, "N178": -1.18, "N182": -1.24, "sum over the ligands": -1.11}, "moments_muB": {"cell": 0.0, "Ni76": -1.52, "sizes on the other Ni": "1.55 to 1.60"}, "gap_eV": {"r²SCAN+rVV10": 1.44, "HSE06-D3(BJ)": 3.31}, "band_edges_from_the_vacuum_eV": {"r²SCAN+rVV10": {"highest_filled": -3.56, "lowest_empty": -2.12}, "HSE06-D3(BJ)": {"highest_filled": -4.46, "lowest_empty": -1.15}}, "dipole_e_Å": 0.89, "positions_Å": "Ni54 4.47 4.32 14.40; Ni72 7.34 10.16 14.42; Ni76 5.34 7.34 15.34; Ni78 7.51 7.29 14.30; O131 2.71 5.80 14.34; O138 2.77 8.80 14.32; O139 5.79 8.84 14.22; O142 5.96 5.78 14.29; N161 4.08 6.63 16.67; C162 3.68 7.72 17.55; C163 4.05 5.37 17.18; C164 3.61 5.19 18.61; N165 4.37 4.35 16.43; C166 4.45 3.02 17.02; H167 3.90 8.67 17.05; H168 2.61 7.73 17.78; H169 4.23 7.74 18.50; H170 2.77 5.84 18.85; H171 3.31 4.17 18.82; H172 4.42 5.45 19.30; H173 3.46 2.54 17.07; H174 5.09 2.41 16.38; H175 4.89 3.02 18.02; H176 3.17 6.11 15.15; H177 3.29 8.37 15.01; N178 7.13 7.51 16.35; C179 7.37 6.26 17.08; C180 7.42 8.68 17.01; C181 7.85 8.58 18.45; N182 7.32 9.84 16.41; C183 7.46 11.07 17.17; H184 8.44 6.07 17.23; H185 6.87 6.24 18.06; H186 6.96 5.44 16.49; H187 7.02 8.28 19.09; H188 8.25 9.52 18.82; H189 8.63 7.81 18.55; H190 6.98 11.86 16.60; H191 6.98 11.03 18.15; H192 8.52 11.35 17.31"}, {"state": "H(Me₂amd)", "formula": "C₄H₁₀N₂", "other_starts_relaxed_by_dft_lie_higher_by_eV": [0.05], "bonded_neighbours_Å": {"H1": "N2 1.00"}, "bader_charges_e": {"H1": 0.39, "N6": -1.24}}, {"state": "the surface without its Ni atom and with 2 H in its place", "formula": "Ni₇₉H₂O₈₀", "other_starts_relaxed_by_dft_lie_higher_by_eV": [0.19], "bonded_neighbours_Å": {"H160": "O138 0.97", "H161": "O130 0.97", "O130": "H161 0.97, Ni52 2.09, Ni53 2.14, Ni66 2.16, Ni54 2.16", "O138": "H160 0.97, Ni73 2.09, Ni72 2.13, Ni71 2.15, Ni77 2.18", "O122": "Ni45 1.98, Ni52 2.02, Ni73 2.02, Ni70 2.05, Ni76 2.05", "O141": "Ni59 1.97, Ni77 2.04, Ni70 2.04, Ni54 2.04", "O137": "Ni78 1.96, Ni71 2.04, Ni76 2.04, Ni66 2.04"}, "moments_muB": {"cell": 2.0, "sizes on the other Ni": "1.54 to 1.61"}, "gap_eV": {"r²SCAN+rVV10": 1.74, "HSE06-D3(BJ)": 3.6}, "dipole_e_Å": 0.1, "positions_Å": "O122 4.41 7.29 12.10; O130 2.94 5.82 14.30; O137 2.82 8.86 14.29; O138 5.87 8.75 14.29; O141 5.99 5.70 14.28; H160 5.27 8.11 14.70; H161 3.56 6.43 14.72"}, {"state": "Ni(Me₂amd)₂", "formula": "NiC₈H₁₈N₄", "other_starts_relaxed_by_dft_lie_higher_by_eV": [0.43], "bonded_neighbours_Å": {"Ni1": "N21 1.89, N6 1.89, N17 1.89, N2 1.89, C19 2.28, C4 2.28"}, "bader_charges_e": {"Ni1": 0.9, "N2": -1.23, "N6": -1.23, "N17": -1.23, "N21": -1.23}, "homo_lumo_gap_eV": {"r²SCAN+rVV10": 2.26, "HSE06-D3(BJ)": 4.23}, "positions_Å": "Ni1 8.51 9.50 10.50; N2 7.40 10.45 11.70; C3 7.42 11.77 12.27; C4 7.33 9.35 12.45; C5 7.01 9.32 13.91; N6 7.66 8.30 11.70; C7 8.00 7.02 12.25; H8 7.28 12.50 11.48; H9 8.36 12.00 12.78; H10 6.61 11.91 12.99; H11 6.23 10.04 14.15; H12 6.67 8.33 14.22; H13 7.89 9.57 14.50; H14 7.21 6.65 12.91; H15 8.94 7.02 12.81; H16 8.10 6.30 11.44; N17 9.62 8.55 9.29; C18 9.58 7.23 8.72; C19 9.68 9.64 8.54; C20 9.98 9.67 7.08; N21 9.35 10.69 9.29; C22 9.02 11.98 8.75; H23 9.75 6.49 9.51; H24 10.37 7.09 7.97; H25 8.62 7.00 8.25; H26 10.27 10.67 6.75; H27 9.10 9.37 6.51; H28 10.78 8.97 6.84; H29 9.80 12.35 8.07; H30 8.07 11.98 8.20; H31 8.94 12.70 9.56"}, {"state": "H₂O", "formula": "H₂O", "bonded_neighbours_Å": {"H1": "O2 0.96"}, "bader_charges_e": {"H1": 0.57, "O2": -1.14}}]}, "notes_on_the_results": {"doubts": ["In the surface with 2 Me₂amd on its Ni atom and 2 H on its O atoms the ligands come within 2.5 Å of their periodic images, so its energy is that of a crowded layer."]}, "run_times": ["r²SCAN+rVV10 relaxation in our DFT code, with the learned potential PET-MAD choosing the steps, 20 runs (160 to 192 atoms): 328 to 4,544 s each on 16 vCPUs (AMD EPYC, Intel Xeon).", "r²SCAN+rVV10 single point in our DFT code, with a search for lower electronic states, 20 runs (160 to 192 atoms): 174 to 1,149 s each on 16 vCPUs (AMD EPYC, Intel Xeon).", "search for low forms with the learned potential PET-MAD and D3(BJ), 10 runs (161 to 192 atoms): 1,765 to 5,588 s each on 16 vCPUs (AMD EPYC, Intel Xeon).", "search for low forms with the learned potential PET-MAD and D3(BJ) (160 atoms): 2,071 s on 32 vCPUs (AMD EPYC).", "rev-vdW-DF2 single point in our DFT code, with a search for lower electronic states, 5 runs (160 to 192 atoms): 80 to 234 s each on 16 vCPUs (AMD EPYC).", "RPBE single point in our DFT code, with a search for lower electronic states, 5 runs (160 to 192 atoms): 66 to 416 s each on 16 vCPUs (AMD EPYC, Intel Xeon).", "HSE06-D3(BJ) single point in our DFT code, with a search for lower electronic states, 2 runs (160 to 161 atoms): 31 to 34 s each on one H200.", "ωB97M-V single point in our DFT code, with a search for lower electronic states, 2 runs (160 to 161 atoms): 80 to 82 s each on one H200.", "anneals by molecular dynamics, and relaxations with a learned potential, and not DFT, 4 runs (161 to 192 atoms): 121 to 161 s each on one shared H100.", "HSE06-D3(BJ) single point in our DFT code, with a search for lower electronic states, 3 runs (161 to 192 atoms): 36 to 45 s each on one H100.", "ωB97M-V single point in our DFT code, with a search for lower electronic states, 3 runs (161 to 192 atoms): 92 to 128 s each on one H100.", "search for a molecule's low forms with the learned potential OrbMol-v2, 3 runs (3 to 31 atoms): 8 to 216 s each on 8 vCPUs (AMD EPYC, Intel Xeon).", "r²SCAN+rVV10 relaxation of a molecule in our DFT code, with the learned potential OrbMol-v2 choosing the steps, 5 runs (3 to 31 atoms): 14 to 485 s each on 16 vCPUs (AMD EPYC, Intel Xeon).", "r²SCAN+rVV10 single point of a molecule in our DFT code, with a search for lower electronic states, 3 runs (3 to 16 atoms): 32 to 47 s each on 8 vCPUs (AMD EPYC).", "rev-vdW-DF2 single point of a molecule in our DFT code, with a search for lower electronic states, 2 runs (3 to 16 atoms): 18 to 47 s each on 8 vCPUs (AMD EPYC).", "RPBE single point of a molecule in our DFT code, with a search for lower electronic states, 2 runs (3 to 16 atoms): 11 to 29 s each on 8 vCPUs (AMD EPYC).", "HSE06-D3(BJ) single point of a molecule in our DFT code, with a search for lower electronic states (16 atoms): 27 s on 16 vCPUs (AMD EPYC).", "ωB97M-V single point of a molecule in our DFT code, with a search for lower electronic states (16 atoms): 129 s on 16 vCPUs (AMD EPYC).", "r²SCAN+rVV10 single point of a molecule in our DFT code, with a search for lower electronic states, 2 runs (31 atoms): 81 to 98 s each on 16 vCPUs (AMD EPYC).", "rev-vdW-DF2 single point of a molecule in our DFT code, with a search for lower electronic states (31 atoms): 38 s on 16 vCPUs (AMD EPYC).", "RPBE single point of a molecule in our DFT code, with a search for lower electronic states (31 atoms): 30 s on 16 vCPUs (AMD EPYC).", "HSE06-D3(BJ) single point of a molecule in our DFT code, with a search for lower electronic states (31 atoms): 23 s on one H200.", "ωB97M-V single point of a molecule in our DFT code, with a search for lower electronic states (31 atoms): 34 s on one H200.", "HSE06-D3(BJ) single point of a molecule in our DFT code, with a search for lower electronic states (3 atoms): 20 s on 8 vCPUs (AMD EPYC).", "ωB97M-V single point of a molecule in our DFT code, with a search for lower electronic states (3 atoms): 66 s on 8 vCPUs (AMD EPYC).", "r²SCAN+rVV10 single point of the bulk crystal in our DFT code, with a search for lower electronic states (4 atoms): 8 s on 16 vCPUs (AMD EPYC).", "rev-vdW-DF2 single point of the bulk crystal in our DFT code, with a search for lower electronic states (4 atoms): 5 s on 16 vCPUs (AMD EPYC).", "RPBE single point of the bulk crystal in our DFT code, with a search for lower electronic states (4 atoms): 6 s on 16 vCPUs (AMD EPYC).", "HSE06-D3(BJ) single point of the bulk crystal in our DFT code, with a search for lower electronic states (4 atoms): 15 s on one H100.", "ωB97M-V single point of the bulk crystal in our DFT code, with a search for lower electronic states (4 atoms): 19 s on one H100."]}